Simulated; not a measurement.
{"step": "CH3C(C)(CH3)NH2* → CH3C(C)CH3* + NH2*", "face": "Rh(111)", "about": "Part of a network of reactions for the thermal atomic layer deposition of Rh on itself. The slab was cut from the crystal at rev-vdW-DF2's lattice (a = 3.811 Å), and is 6.6 Å thick, with its lowest 50% of atoms held. In rev-vdW-DF2's tests of this slab with Cl, CO and an adatom, a finer k-mesh than the energies' moved an energy of adsorption by up to 0.01 eV (0.6%), a wider cell (where the site was the same) by 0.04 eV (2.1%), and more held layers by 0.06 eV (3.0%), where the percentages are of those energies' mean size. The clean slab has no moment in rev-vdW-DF2, but r²SCAN+rVV10 has a magnetic state that is 3 meV an atom lower, which isn't used.", "method": "Plane-wave PAW DFT in our DFT code. rev-vdW-DF2 made the structures and vibrations, from starts that learned potentials proposed, and r²SCAN+rVV10, optB88-vdW and RPBE are single points on those structures. optB88-vdW is close kin to rev-vdW-DF2, so their agreement shows little, and RPBE has no dispersion, so it binds large fragments too weakly. A star marks what is adsorbed. Each fragment is alone in its cell on a clean face, where a film that grows is crowded and rough. Energies are electronic, with no zero-point energy unless they say so. The slab is Rh64, with its lowest 32 atoms held, in a cell of 1.01 nm² by 25 Å, with a dipole correction. Its k-mesh is 2×2 shifted for structures and 3×3 shifted for energies, which are extrapolated from a Gaussian smearing of 0.2 eV. Each energy had a search for lower electronic states. rev-vdW-DF2's also tested for a magnet, and the other methods have spin only where it found one. Wavenumbers are with the slab held still, so by the reduced mass the stretch of a bond to one of its atoms is too low, by up to about half where that atom is much the lighter. Reactants and products are each at their lowest found, and apart, from runs that aren't among those timed here. Atoms count as bonded within 1.22 times the sum of their covalent radii plus 0.1 Å, and hollows of different stacking aren't told apart.", "search": "The learned potential PET-MAD began 18 scans and 40 guesses with the bonds half made, and refined the lowest, which it also tried at 24 other places. Another learned potential climbed from 32 copies of the lowest tops. DFT tried 3 of the lowest paths, and a lower one may exist. Moves between sites and conformers are taken to be faster than the step. One calculator jumped between all these structures, which is the likely cause of any warning on its trajectory's energy.", "known_errors": ["Against 15 barriers of small molecules on Ru, Rh, Ir and NiAl, derived from measurements (three are those of functionals that match molecular beams, one of them RPBE), the mean absolute error was 0.41 eV (46% of the mean size) in rev-vdW-DF2, 0.50 (55%) in r²SCAN+rVV10, 0.35 (39%) in optB88-vdW and 0.16 (18%) in RPBE. On average rev-vdW-DF2 put the 7 from the gas 0.56 eV (77%) too low, the 5 splittings on the surface 0.29 eV (31%) too low and the 3 recombinations 0.28 eV (22%) too high. In rev-vdW-DF2, 29 differences between them of over 0.2 eV (0.87 on average) were 58% off, and 86% had the right sign. So rev-vdW-DF2 missed our pass mark (0.2 eV and 25%, with differences under 50% off and 85% right in sign). RPBE met it. Trends between faces are barely tested. No measured case had a halogen, a precursor or a large ligand, or was on Mo or a silicide.", "A random 162 steps were searched again on PET-MAD alone, about three times as hard and from another seed. In rev-vdW-DF2 its top was over 0.1 eV lower (about 14% of a typical barrier) in 24, and that much higher in 11. Only 10 of the lower ones were converged saddles that lead to the products, and those were at most 0.5 eV lower.", "As a test of the program alone, VASP made r²SCAN+rVV10 single points on the same structures for 1099 steps of smaller fragments without spin. Its barriers differed from our DFT code's by a mean 0.004 eV (0.6% of their mean size), and by at most 0.03."], "outcome": "The top is a saddle that was converged on DFT's forces, with a negative curvature along its mode. DFT relaxations from its two sides gave the structures before and after it. Those could stop at 0.05 eV/Å, so either may be a shelf and no true minimum.", "top_above_the_reactants_eV": {"rev-vdW-DF2": 1.06, "r²SCAN+rVV10": 1.16, "optB88-vdW": 0.97, "RPBE": 0.96, "range": "0.20 eV, 19% of their mean size (0.19 eV without RPBE)"}, "reaction_energy_eV": {"rev-vdW-DF2": -0.24, "r²SCAN+rVV10": -0.32, "optB88-vdW": -0.25, "RPBE": -0.17, "range": "0.15 eV, 61% of their mean size (0.08 eV without RPBE)", "signs": "agree"}, "rates": {"about": "By transition-state theory, at kT/h over the highest in free energy of the top and the two sides, with no tunnelling, diffusion or count of equivalent paths. Where two fragments meet, a constant is per site, and is to be multiplied by both coverages. The adsorbate's atoms vibrate harmonically on a rigid slab, with imaginary modes and those under 50 cm⁻¹ raised to that, which understates the entropy of what is loosely bound.", "°C": [200, 300, 400], "forward": {"rev-vdW-DF2_zero_point_change_to_the_top_eV": -0.17, "rev-vdW-DF2_prefactor_over_the_top_at_300_°C_per_s": "1.4e+14", "log10_rate_constant_per_s": {"rev-vdW-DF2": [4.6, 6.4, 7.7], "r²SCAN+rVV10": [3.5, 5.5, 6.9], "optB88-vdW": [5.5, 7.2, 8.3], "RPBE": [5.6, 7.2, 8.4], "range": [2.1, 1.7, 1.5], "range_without_RPBE": [2.0, 1.7, 1.4]}}, "backward": {"rev-vdW-DF2_zero_point_change_to_the_top_eV": -0.07, "rev-vdW-DF2_prefactor_over_the_top_at_300_°C_per_s": "6.4e+13", "log10_rate_constant_per_s": {"rev-vdW-DF2": [0.6, 3.0, 4.7], "r²SCAN+rVV10": [-1.4, 1.3, 3.3], "optB88-vdW": [1.4, 3.7, 5.3], "RPBE": [2.4, 4.5, 5.9], "range": [3.8, 3.2, 2.6], "range_without_RPBE": [2.8, 2.4, 2.0]}}}, "in_rev-vdW-DF2": {"apart": {"CH3C(C)(CH3)NH2*": "C to 3 Rh; N to 1 Rh", "CH3C(C)CH3*": "C to 3 Rh; C to 1 Rh", "NH2*": "N to 2 Rh"}, "along_the_path": {"before": {"eV_against_the_top_on_the_structures_mesh": -0.99, "parting_C2–N11_Å": 1.54, "bonded": "C to 3 Rh; N to 1 Rh"}, "top": {"eV_against_the_top_on_the_structures_mesh": 0.0, "parting_C2–N11_Å": 2.56, "bonded": "C to 3 Rh; N to 1 Rh"}, "after": {"eV_against_the_top_on_the_structures_mesh": -1.26, "parting_C2–N11_Å": 5.31, "bonded": "C to 3 Rh; C to 1 Rh; N to 2 Rh"}}, "at_the_top": {"bonds_to_the_slab_Å": {"C1–Rh(s)": [1.99, 2.0, 2.03], "N11–Rh(s)": [1.99]}, "own_bonds_Å": {"C1–C2": 1.41, "C2–C3": 1.5, "C2–C7": 1.5}, "bader_charge_e": -0.32, "bader_charges_e": {"C1": -0.33, "C2": 0.04, "C3": 0.03, "C7": 0.02, "N11": -0.92}, "work_function_eV": {"clean": 5.43, "with_it": 4.26}, "d_band_centre_of_the_bonded_atoms_when_clean_eV": -1.77, "largest_move_of_a_slab_atom_Å": 0.18, "wavenumbers_cm-1": "202i 57 82 97 122 151 172 240 256 295 311 426 433 477 570 571 732 829 891 941 1008 1030 1189 1303 1329 1346 1397 1406 1420 1435 1441 2906 2910 2972 2974 3017 3017 3313 3433", "structure_Å": "C1 0.00 0.00 1.26; C2 -0.21 0.12 2.65; C3 0.46 1.21 3.43; H4 0.72 2.07 2.80; H5 -0.17 1.54 4.27; H6 1.39 0.81 3.87; C7 -0.80 -1.01 3.43; H8 -1.42 -0.63 4.26; H9 0.02 -1.59 3.89; H10 -1.39 -1.69 2.80; N11 -2.39 1.37 2.15; H12 -2.28 2.27 2.63; H13 -3.10 0.80 2.62; Rh(s) 0.09 1.56 0.03; Rh(s) 1.45 -0.84 0.11; Rh(s) -1.31 -0.86 0.03; Rh(s) -2.63 1.51 0.18"}}, "run_times": ["a search for a fragment's poses with the learned potential PET-MAD (77 atoms): 518 s on 16 vCPUs (AMD EPYC).", "a search for a step's saddles with the learned potential PET-MAD (77 atoms): 460 s on 16 vCPUs (AMD EPYC).", "rev-vdW-DF2 search for a saddle and its ends in our DFT code, with the learned potential PET-MAD choosing the steps, 2 runs (77 atoms): 605 to 690 s each on 16 vCPUs (AMD EPYC).", "rev-vdW-DF2 relaxation of a slab in our DFT code (64 atoms): 27 s on 16 vCPUs (AMD EPYC).", "rev-vdW-DF2 single point on a slab in our DFT code, with a search for lower electronic states, 3 runs (64 to 77 atoms): 18 to 399 s each on 16 vCPUs (AMD EPYC).", "r²SCAN+rVV10 single point on a slab in our DFT code, with a search for lower electronic states, 2 runs (64 to 77 atoms): 101 to 216 s each on 16 vCPUs (AMD EPYC).", "optB88-vdW single point on a slab in our DFT code, with a search for lower electronic states, 2 runs (64 to 77 atoms): 40 to 89 s each on 16 vCPUs (AMD EPYC).", "RPBE single point on a slab in our DFT code, with a search for lower electronic states, 2 runs (64 to 77 atoms): 29 to 65 s each on 16 vCPUs (AMD EPYC).", "searches for saddles and their ends with a learned potential, and not DFT (77 atoms): 14 s on one shared H100.", "rev-vdW-DF2 force constants of an adsorbate by finite differences in our DFT code, 3 runs (77 atoms): 384 to 661 s each on 16 vCPUs (AMD EPYC)."]}